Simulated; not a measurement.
{"material": "amorphous Fe₇₉B₁₄Si₇", "nominal_atomic_percent": {"B": 14.0, "Fe": 79.0, "Si": 7.0}, "how_its_cells_were_made": "The learned potential PET-OMat-S 1.0 cooled 4 melts of about 100 atoms (starting temperature 2400 to 2600 K) at 67 to 71 K/ps, with its pressure corrected to DFT's, to 45% of their starting temperature, and then to 300 K in a few ps. VASP, in r²SCAN at one k-point, with collinear spin from a ferromagnetic start, then relaxed each glass's atoms and volume at 0 K. So fast a quench leaves more disorder than a real glass has, and the composition may really crystallise or unmix.", "cell": "Number 4 of 4. One cell's values scatter about the glass's.", "atoms_in_the_cell": {"B": 14, "Fe": 79, "Si": 7}, "structure": {"method": "A learned potential's quench, relaxed in r²SCAN by VASP.", "cubic_cell_side_angstrom": 10.324, "positions_angstrom": {"B": [[3.92, 3.25, 6.11], [6.66, 0.08, 4.71], [8.57, 9.34, 7.64], [2.19, 7.11, 2.43], [0.74, 0.43, 4.46], [1.67, 6.55, 3.97], [2.4, 8.67, 9.61], [7.09, 4.16, 6.44], [8.62, 3.88, 5.47], [6.96, 1.39, 0.67], [2.26, 0.8, 1.24], [3.68, 0.2, 6.75], [9.13, 6.94, 0.61], [8.72, 4.46, 9.09]], "Fe": [[4.25, 4.38, 9.62], [1.76, 4.74, 0.27], [10.14, 6.13, 9.34], [9.75, 0.53, 8.61], [6.73, 4.25, 8.8], [4.85, 4.6, 7.34], [4.31, 1.49, 1.81], [7.18, 9.04, 2.86], [4.8, 1.36, 5.2], [2.67, 0.57, 3.46], [5.28, 6.55, 8.82], [5.09, 9.19, 5.88], [2.55, 4.02, 7.81], [2.43, 1.78, 5.95], [3.55, 3.22, 3.99], [2.08, 2.67, 1.96], [0.87, 9.87, 0.18], [7.11, 8.19, 0.36], [4.52, 6.79, 6.28], [8.55, 4.75, 0.81], [8.97, 7.36, 7.19], [7.11, 2.29, 5.05], [5.72, 10.06, 0.92], [5.95, 7.24, 4.34], [7.76, 6.39, 9.24], [2.71, 6.47, 8.91], [6.0, 5.28, 2.83], [5.25, 7.72, 2.01], [8.6, 2.17, 1.92], [0.25, 3.84, 8.93], [7.73, 6.71, 2.21], [4.1, 3.99, 1.61], [3.7, 8.63, 7.91], [0.34, 0.87, 2.42], [0.33, 2.03, 0.27], [2.01, 10.3, 8.07], [5.47, 4.55, 5.09], [0.89, 5.71, 7.28], [1.0, 8.72, 3.4], [6.74, 1.05, 2.81], [10.3, 4.88, 4.51], [9.36, 2.29, 4.35], [0.37, 7.06, 5.41], [6.09, 2.39, 7.37], [9.18, 8.54, 9.5], [7.44, 8.65, 5.73], [6.65, 8.5, 8.13], [9.46, 8.6, 1.8], [2.53, 4.94, 5.46], [5.36, 2.02, 9.77], [8.94, 7.85, 4.09], [7.86, 0.54, 6.48], [3.54, 0.14, 9.98], [2.97, 9.09, 1.61], [2.23, 9.61, 5.64], [1.28, 2.72, 4.16], [3.78, 1.99, 7.89], [8.87, 5.08, 7.18], [6.7, 6.27, 6.85], [8.29, 2.49, 9.8], [7.95, 5.86, 4.87], [3.54, 6.36, 0.98], [0.41, 3.49, 6.38], [2.74, 2.44, 10.06], [8.52, 2.71, 7.33], [3.34, 8.14, 4.12], [6.47, 3.36, 1.08], [8.88, 0.0, 4.09], [0.86, 8.21, 8.16], [0.05, 1.17, 6.28], [8.64, 0.15, 0.77], [10.27, 6.27, 2.43], [1.11, 7.48, 0.57], [3.87, 5.96, 3.52], [4.92, 9.81, 3.44], [10.07, 9.26, 5.97], [1.96, 4.88, 2.78], [7.4, 0.38, 8.99], [8.03, 4.09, 3.27]], "Si": [[6.01, 5.69, 0.55], [10.3, 3.73, 2.28], [5.71, 2.99, 3.27], [2.37, 7.38, 6.46], [4.55, 8.33, 10.08], [1.28, 2.07, 8.12], [5.23, 0.12, 8.21]]}}, "density": {"method": "The volume that VASP's r²SCAN gave after the learned potential's quench.", "known_error": "Against 31 measured amorphous metals it was 3% high on average, and its root-mean-square error in a change was 9%.", "g_per_cm3": 7.18}}